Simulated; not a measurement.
{"formula": "Ho2Te5", "space_group": "Cmcm", "property": "band gap", "method": {"name": "HSE06, without phonons or spin–orbit coupling", "program": "our DFT code", "known_error": "In our tests HSE06 closed several narrow gaps, of up to 0.3 eV, and an optical one of 0.75 eV. A zero can also be false where the real crystal has a lower symmetry."}, "notes": ["The calculation keeps the crystal's symmetry, so it could miss a gap that needs orbitals or charges to order, or atoms to pair.", "The remaining notes are on the crystal's structure and ground state.", "Ho is calculated as trivalent, with its 4f electrons held in the core, so their moment and levels are left out. Its PAW file is pslibrary's, regenerated with an added f projector that was set by agreement with VASP.", "The ground state's values with spin–orbit coupling are our DFT code's without it, plus the changes that VASP finds in r²SCAN, since our DFT code can't add it with our PAW files that hold 4f electrons in the core."], "structure": {"cell": {"a": 4.349, "b": 43.189, "c": 4.331}, "sites": [["Ho", "4c", 0, 0.0991, 0.25], ["Ho", "4c", 0, 0.3072, 0.25], ["Te", "4c", 0, 0.1732, 0.25], ["Te", "4c", 0, 0.379, 0.25], ["Te", "4c", 0, 0.543, 0.25], ["Te", "4c", 0, 0.7502, 0.25], ["Te", "4c", 0, 0.9571, 0.25]], "relaxed_in": "r²SCAN+rVV10", "starting_structure": "a calculated one from the Materials Project"}, "values": {"band_gap_eV": 0.0}, "ground_state": {"method": "r²SCAN+rVV10", "program": "our DFT code", "energy_above_hull_meV_per_atom": 15, "band_gap_eV": 0.0, "band_gap_with_spin_orbit_eV": 0.0, "magnetic_order_without_4f_moments": "none"}, "run_times": {"this_property": ["Our DFT code, HSE06 single point with band energies (14 atoms, 49 k-points, bands at 14 k-points): 8.0 min on 32 vCPUs (AMD EPYC)."]}}